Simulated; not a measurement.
{"material": "Hf₅Sn₃ on ZnO(0001)", "family": "contacts to zinc oxide and gallium oxide", "design": {"semiconductor": "ZnO", "face": "(0001)", "contact": "Hf5Sn3"}, "name": "Hf₅Sn₃ on ZnO(0001)", "semiconductor": "ZnO", "semiconductor_face": "(0001)", "contact": "Hf5Sn3", "contact_structure": "relaxed from COD 1523285", "contact_space_group": "P6_3/mcm", "spin": "none, so any magnetic order is left out", "terminating_element": null, "segregated_element": null, "method": "Periodic cells of alternating semiconductor and contact, each with two interfaces and its own orientation of the contact, which takes the strain. The learned potential PET-MAD chose each cell's endings and arrangement. Our DFT code then relaxed all but the semiconductor's middle in r²SCAN (PAW, 480 eV). A barrier joins r²SCAN's Fermi level to the bulk's HSE06 band edges through the electrostatic potential in that middle, with spin–orbit coupling in the valence edge. It is the named face's, and the interface energy is the mean of that face's and the opposite one's. The interface energy is against the bulk semiconductor and the strained contact, whose strain energy is the learned potential's, at the chemical potentials given, which are in the middle of any range that is left free, and against the pure element for any added atoms. That with no reservoir has each cell at the potentials that favour it least, of those that the two crystals allow. A relaxation has settled once its forces are under 0.12 eV/Å and the next step promises under 0.03 eV, or once they are under 0.35 eV/Å and two steps have gained under 0.03 eV.", "check_against_measurements": {"summary": "This method failed its comparison with measurements on such contacts. Against published electron barriers of 28 contacts on ZnO and β-Ga₂O₃, it was 0.57 eV off (root mean square), and 0.28 eV too low on average. The difference between two contacts was 0.75 eV off, which is worse than the 0.25 eV of predicting none, as it makes barriers vary with the metal far more than measured ones do. Compounds and interface energies are unchecked. That comparison came before the search was made to favour stoichiometric faces, and a rerun of most of its cases was still worse than predicting none. The calculated gaps of ZnO and β-Ga₂O₃ are only 2.50 and 4.19 eV, against a measured 3.35 (as quoted in Allen's thesis, University of Canterbury, 2008) and 4.88 (as quoted by Mock et al., Physical Review B 96, 245205, 2017), so hole barriers are probably too low. So these values are this method's, and aren't known to be a real contact's.", "properties": {}}, "notes": ["on this polar face the barrier is rough, as the potential's slope in the semiconductor's middle is followed in a straight line to the face", "every interface is clean and at 0 K; the search lets the outer 3 to 4 Å of each crystal mix, which for a reactive metal can take up most or all of the contact, as that may be only 11 Å thick", "the search is short and can miss the lowest arrangement, and the barriers have no image lowering or band bending", "the k-mesh is shifted to leave out the zone's centre, so states at a band's very edge aren't sampled; a negative barrier means that the Fermi level lies in the band, and its size is rough", "VASP supplied the band edges' small steps from the k-mesh to the true extrema, and the spin–orbit shift", "in choosing the cells, any more or less O than a stoichiometric face has was priced at whichever end of the semiconductor's range of chemical potentials favours it least", "the search could add or remove outer atoms, so the element that meets the contact needn't be the one that usually ends this face"], "caution": "Some of these results are doubtful; see the notes after them.", "electron_barrier_eV": -1.08, "hole_barrier_eV": 3.58, "hse06_band_gap_eV": 2.5, "interface_energy_J_per_m2": -2.61, "interface_energy_with_no_reservoir_J_per_m2": -0.9, "values_are": "means over the cells", "cells_without_a_result": 0, "barrier_standard_error_eV": 0.27, "barrier_standard_error_is": "from the 0.27 eV by which such a contact's cells usually scatter", "chemical_potentials_against_the_elements_eV": {"Zn": -1.64, "O": -1.64, "Hf": -0.38, "Sn": -0.64}, "cells": [{"contact_face": "(0001)", "contact_strains_percent": [1.9, 1.9], "area_angstrom2": 63.6, "formula": "Hf29O63Sn14Zn56", "electron_barrier_eV": -1.08, "hole_barrier_eV": 3.58, "interface_energy_J_per_m2": -2.61, "rough_electron_barrier_at_the_opposite_face_eV": 0.02, "depth_of_the_deepest_atom_whose_bonding_differs_from_the_bulks_angstrom": 5.3, "k_mesh": [4, 4, 1], "largest_force_eV_per_angstrom": 0.097, "relaxation_settled": true, "thickest_mixed_layer_angstrom": 3.9, "contact_atoms": 43, "contact_atoms_over_3.6_angstrom_from_the_semiconductors": 22, "structure_from_the_learned_potential": {"lattice_angstrom": [[-1.619, 8.415, 0.0], [-6.478, -5.61, 0.0], [0.445, -3.382, 38.127]], "species": ["Hf", "Hf", "Zn", "Hf", "Hf", "Sn", "Sn", "Hf", "O", "Hf", "O", "O", "O", "O", "O", "Hf", "O", "Zn", "Zn", "Zn", "Zn", "Zn", "Zn", "O", "O", "O", "O", "O", "O", "O", "Zn", "Zn", "Zn", "Zn", "Zn", "Zn", "Zn", "O", "O", "O", "O", "O", "O", "O", "Zn", "Zn", "Zn", "Zn", "Zn", "Zn", "Zn", "O", "O", "O", "O", "O", "O", "O", "Zn", "Zn", "Zn", "Zn", "Zn", "Zn", "Zn", "O", "O", "O", "O", "O", "O", "O", "Zn", "Zn", "Zn", "Zn", "Zn", "Zn", "Zn", "O", "O", "O", "O", "O", "O", "O", "Zn", "Zn", "Zn", "Zn", "Zn", "Zn", "Zn", "O", "O", "O", "O", "O", "O", "O", "Zn", "Zn", "Zn", "Zn", "Zn", "Zn", "Zn", "Zn", "Zn", "Zn", "Zn", "Zn", "O", "Zn", "O", "O", "Zn", "O", "O", "O", "O", "O", "Hf", "Hf", "O", "O", "O", "O", "O", "Hf", "Hf", "Hf", "O", "Hf", "Sn", "Sn", "Sn", "Hf", "Hf", "Hf", "Sn", "Sn", "Sn", "Hf", "Hf", "Hf", "Hf", "Hf", "Sn", "Sn", "Sn", "Hf", "Hf", "Hf", "Hf", "Hf", "Sn", "Sn", "Sn", "Hf", "Hf", "Hf"], "cartesian_positions_angstrom": [[-3.304, -0.652, -14.858], [-1.638, 3.981, -14.838], [-3.917, 5.28, -14.31], [-5.199, -3.344, -13.918], [-1.788, 7.137, -13.549], [-5.864, -0.261, -13.511], [-1.539, 1.358, -13.516], [-4.668, 2.659, -13.189], [-5.496, 4.464, -12.581], [-2.793, -2.055, -11.838], [-2.319, 6.579, -11.696], [-4.692, 2.189, -11.291], [-3.008, -0.395, -10.702], [-1.509, 2.798, -10.593], [-3.76, 4.949, -10.546], [-1.74, 4.722, -10.354], [-6.435, -0.02, -10.471], [-3.124, 1.634, -10.289], [-6.425, 1.983, -10.244], [-6.278, -3.839, -10.155], [-1.034, -0.374, -10.045], [-4.934, -1.229, -10.056], [-5.518, 4.845, -9.734], [-1.691, 4.706, -8.321], [-3.236, 1.814, -8.308], [-6.422, 1.898, -8.224], [-1.517, -0.937, -8.192], [-4.845, -0.941, -8.091], [-6.482, -3.711, -8.079], [-4.938, 4.645, -7.924], [-6.468, 0.042, -7.58], [-1.667, 2.772, -7.578], [-3.18, -0.035, -7.561], [-3.294, 5.644, -7.513], [-4.794, 2.724, -7.489], [-8.006, 2.825, -7.465], [-4.948, -2.754, -7.326], [-4.871, -2.788, -5.407], [-6.495, 0.002, -5.604], [-3.221, 0.0, -5.583], [-4.843, 2.777, -5.531], [0.008, 0.0, -5.517], [-1.638, 2.823, -5.604], [-3.234, 5.608, -5.558], [-6.521, -3.736, -4.892], [-1.616, 4.675, -4.908], [-4.858, -0.884, -4.9], [-6.472, 1.856, -4.897], [-1.62, -0.942, -4.901], [-3.22, 1.856, -4.899], [-4.848, 4.654, -4.904], [-6.478, -3.74, -2.929], [-1.619, 4.675, -2.929], [-4.858, -0.935, -2.929], [-6.478, 1.87, -2.929], [-1.619, -0.935, -2.929], [-3.239, 1.87, -2.929], [-4.858, 4.675, -2.929], [-4.858, -2.805, -2.296], [-6.478, 0.0, -2.296], [-3.239, 0.0, -2.296], [-4.858, 2.805, -2.296], [0.0, 0.0, -2.296], [-1.619, 2.805, -2.296], [-3.239, 5.61, -2.296], [-4.858, -2.805, -0.316], [-6.478, 0.0, -0.316], [-3.239, 0.0, -0.316], [-4.858, 2.805, -0.316], [0.0, 0.0, -0.316], [-1.619, 2.805, -0.316], [-3.239, 5.61, -0.316], [-6.478, -3.74, 0.316], [-1.619, 4.675, 0.316], [-4.858, -0.935, 0.316], [-6.478, 1.87, 0.316], [-1.619, -0.935, 0.316], [-3.239, 1.87, 0.316], [-4.858, 4.675, 0.316], [-6.478, -3.74, 2.296], [-1.619, 4.675, 2.296], [-4.858, -0.935, 2.296], [-6.478, 1.87, 2.296], [-1.619, -0.935, 2.296], [-3.239, 1.87, 2.296], [-4.858, 4.675, 2.296], [-4.858, -2.805, 2.929], [-6.478, 0.0, 2.929], [-3.239, 0.0, 2.929], [-4.858, 2.805, 2.929], [0.0, 0.0, 2.929], [-1.619, 2.805, 2.929], [-3.239, 5.61, 2.929], [-4.876, -2.785, 5.055], [-6.514, 0.002, 4.944], [-3.222, -0.014, 4.934], [-4.857, 2.753, 4.929], [-0.012, 0.02, 4.986], [-1.636, 2.802, 4.922], [-3.208, 5.614, 4.909], [-6.521, -3.738, 5.525], [-1.655, 4.667, 5.617], [-4.866, -0.864, 5.466], [-6.503, 1.876, 5.531], [-1.611, -0.963, 5.557], [-3.235, 1.844, 5.604], [-4.809, 4.642, 5.401], [-6.888, -0.228, 7.683], [-2.017, 3.058, 7.649], [-4.676, 2.647, 7.738], [-3.112, 5.457, 8.068], [-8.118, 2.562, 8.212], [-4.775, 4.587, 7.422], [-4.659, -2.671, 7.666], [-1.717, -0.972, 7.595], [-6.459, 1.764, 7.616], [-3.09, 0.459, 7.79], [-4.897, -0.688, 7.748], [-6.356, -3.825, 7.968], [-6.782, -1.445, 9.555], [-3.457, 0.782, 9.729], [-4.447, -2.433, 9.726], [-4.981, -0.452, 10.062], [-6.22, -3.511, 10.005], [-3.23, 5.046, 10.163], [-0.404, 0.101, 10.374], [-6.115, 3.659, 10.6], [-1.624, 2.501, 10.799], [-6.587, 0.561, 10.991], [-1.57, 4.558, 11.131], [-4.936, 5.208, 11.325], [-2.165, 0.598, 11.38], [-3.588, -1.028, 11.514], [-6.944, 2.366, 11.941], [-5.961, -3.088, 13.164], [-4.085, 2.079, 13.252], [-2.683, 6.431, 13.308], [-4.132, -0.829, 13.561], [-4.707, 4.656, 14.424], [-1.509, 0.704, 14.456], [-2.95, -1.297, 16.17], [-2.323, 3.219, 15.932], [-6.863, 3.173, 15.859], [-1.61, 6.096, 16.133], [-5.814, -2.119, 16.163], [-4.691, 1.114, 16.137], [-1.274, 0.773, 17.405], [-4.588, 4.457, 17.403], [-2.884, 6.515, 18.859], [-3.57, 2.031, 18.839], [-5.517, -3.539, 18.903], [-1.204, 4.085, 18.879], [-6.542, 1.822, 18.757], [-4.21, -0.882, 18.953], [-1.322, 0.676, 20.302], [-4.498, 4.474, 20.298], [-2.926, -1.363, 21.823], [-2.211, 3.124, 21.689], [-6.782, 3.15, 21.616], [-1.554, 6.043, 21.613], [-5.736, -2.238, 21.741], [-4.738, 1.007, 21.505]]}, "structure_relaxed_in_r2scan": {"lattice_angstrom": [[-1.619, 8.415, 0.0], [-6.478, -5.61, 0.0], [0.393, -3.258, 38.235]], "species": ["Hf", "Hf", "Zn", "Hf", "Hf", "Sn", "Sn", "Hf", "O", "Hf", "O", "O", "O", "O", "O", "Hf", "O", "Zn", "Zn", "Zn", "Zn", "Zn", "Zn", "O", "O", "O", "O", "O", "O", "O", "Zn", "Zn", "Zn", "Zn", "Zn", "Zn", "Zn", "O", "O", "O", "O", "O", "O", "O", "Zn", "Zn", "Zn", "Zn", "Zn", "Zn", "Zn", "O", "O", "O", "O", "O", "O", "O", "Zn", "Zn", "Zn", "Zn", "Zn", "Zn", "Zn", "O", "O", "O", "O", "O", "O", "O", "Zn", "Zn", "Zn", "Zn", "Zn", "Zn", "Zn", "O", "O", "O", "O", "O", "O", "O", "Zn", "Zn", "Zn", "Zn", "Zn", "Zn", "Zn", "O", "O", "O", "O", "O", "O", "O", "Zn", "Zn", "Zn", "Zn", "Zn", "Zn", "Zn", "Zn", "Zn", "Zn", "Zn", "Zn", "O", "Zn", "O", "O", "Zn", "O", "O", "O", "O", "O", "Hf", "Hf", "O", "O", "O", "O", "O", "Hf", "Hf", "Hf", "O", "Hf", "Sn", "Sn", "Sn", "Hf", "Hf", "Hf", "Sn", "Sn", "Sn", "Hf", "Hf", "Hf", "Hf", "Hf", "Sn", "Sn", "Sn", "Hf", "Hf", "Hf", "Hf", "Hf", "Sn", "Sn", "Sn", "Hf", "Hf", "Hf"], "cartesian_positions_angstrom": [[-3.276, -0.715, -14.885], [-1.578, 3.943, -14.826], [-3.876, 5.205, -14.289], [-5.175, -3.297, -13.957], [-1.758, 7.092, -13.59], [-5.816, -0.255, -13.515], [-1.48, 1.296, -13.536], [-4.688, 2.65, -13.139], [-5.455, 4.487, -12.591], [-2.768, -2.06, -11.858], [-2.295, 6.616, -11.664], [-4.667, 2.236, -11.225], [-3.022, -0.412, -10.69], [-1.503, 2.804, -10.544], [-3.751, 4.995, -10.49], [-1.74, 4.729, -10.354], [-6.43, -0.022, -10.365], [-3.091, 1.6, -10.288], [-6.376, 1.974, -10.203], [-6.323, -3.814, -10.093], [-0.988, -0.416, -10.103], [-4.903, -1.211, -10.032], [-5.541, 4.805, -9.789], [-1.706, 4.704, -8.313], [-3.246, 1.813, -8.296], [-6.432, 1.897, -8.183], [-1.508, -0.926, -8.218], [-4.836, -0.953, -8.067], [-6.503, -3.698, -8.036], [-4.951, 4.643, -7.946], [-6.476, 0.027, -7.592], [-1.688, 2.793, -7.568], [-3.167, -0.033, -7.568], [-3.315, 5.651, -7.542], [-4.8, 2.735, -7.491], [-8.022, 2.833, -7.469], [-4.939, -2.77, -7.324], [-4.871, -2.79, -5.399], [-6.497, -0.001, -5.603], [-3.218, -0.001, -5.582], [-4.844, 2.776, -5.526], [0.006, 0.002, -5.512], [-1.647, 2.827, -5.59], [-3.24, 5.612, -5.572], [-6.524, -3.732, -4.892], [-1.624, 4.684, -4.908], [-4.86, -0.884, -4.903], [-6.475, 1.855, -4.9], [-1.618, -0.944, -4.901], [-3.223, 1.854, -4.896], [-4.846, 4.656, -4.902], [-6.478, -3.74, -2.929], [-1.619, 4.675, -2.929], [-4.858, -0.935, -2.929], [-6.478, 1.87, -2.929], [-1.619, -0.935, -2.929], [-3.239, 1.87, -2.929], [-4.858, 4.675, -2.929], [-4.858, -2.805, -2.296], [-6.478, 0.0, -2.296], [-3.239, 0.0, -2.296], [-4.858, 2.805, -2.296], [0.0, 0.0, -2.296], [-1.619, 2.805, -2.296], [-3.239, 5.61, -2.296], [-4.858, -2.805, -0.316], [-6.478, 0.0, -0.316], [-3.239, 0.0, -0.316], [-4.858, 2.805, -0.316], [0.0, 0.0, -0.316], [-1.619, 2.805, -0.316], [-3.239, 5.61, -0.316], [-6.478, -3.74, 0.316], [-1.619, 4.675, 0.316], [-4.858, -0.935, 0.316], [-6.478, 1.87, 0.316], [-1.619, -0.935, 0.316], [-3.239, 1.87, 0.316], [-4.858, 4.675, 0.316], [-6.478, -3.74, 2.296], [-1.619, 4.675, 2.296], [-4.858, -0.935, 2.296], [-6.478, 1.87, 2.296], [-1.619, -0.935, 2.296], [-3.239, 1.87, 2.296], [-4.858, 4.675, 2.296], [-4.858, -2.805, 2.929], [-6.478, 0.0, 2.929], [-3.239, 0.0, 2.929], [-4.858, 2.805, 2.929], [0.0, 0.0, 2.929], [-1.619, 2.805, 2.929], [-3.239, 5.61, 2.929], [-4.853, -2.765, 5.043], [-6.496, 0.015, 4.953], [-3.255, -0.026, 4.934], [-4.88, 2.799, 4.933], [-0.024, 0.054, 4.965], [-1.714, 2.769, 4.847], [-3.152, 5.625, 4.927], [-6.528, -3.687, 5.484], [-1.6, 4.61, 5.589], [-4.882, -0.86, 5.6], [-6.527, 1.893, 5.56], [-1.622, -0.936, 5.593], [-3.271, 1.835, 5.577], [-4.782, 4.693, 5.422], [-7.033, -0.164, 7.817], [-1.423, 2.937, 7.58], [-4.636, 2.667, 7.65], [-3.031, 5.578, 8.156], [-8.126, 2.436, 8.28], [-4.627, 4.618, 7.46], [-4.602, -2.744, 7.768], [-1.801, -0.792, 7.586], [-6.411, 1.801, 7.6], [-3.113, 0.658, 7.824], [-4.944, -0.745, 7.845], [-6.204, -3.962, 8.211], [-6.775, -1.582, 9.654], [-3.411, 0.678, 9.776], [-4.364, -2.541, 9.817], [-4.948, -0.574, 10.049], [-6.148, -3.633, 10.194], [-3.186, 4.912, 10.321], [-0.369, -0.008, 10.512], [-6.076, 3.594, 10.836], [-1.579, 2.394, 10.909], [-6.511, 0.435, 11.089], [-1.512, 4.46, 11.266], [-4.859, 5.146, 11.456], [-2.141, 0.502, 11.4], [-3.585, -1.073, 11.604], [-6.807, 2.206, 12.105], [-5.908, -3.108, 13.319], [-4.017, 2.101, 13.273], [-2.668, 6.429, 13.402], [-4.115, -0.82, 13.633], [-4.693, 4.652, 14.562], [-1.486, 0.751, 14.548], [-2.995, -1.253, 16.274], [-2.29, 3.279, 16.05], [-6.873, 3.179, 15.968], [-1.627, 6.122, 16.241], [-5.827, -2.132, 16.21], [-4.642, 1.217, 16.157], [-1.302, 0.794, 17.488], [-4.602, 4.495, 17.502], [-2.908, 6.551, 18.966], [-3.606, 2.047, 18.907], [-5.547, -3.499, 18.951], [-1.268, 4.079, 18.978], [-6.568, 1.884, 18.853], [-4.24, -0.854, 19.032], [-1.347, 0.733, 20.394], [-4.539, 4.502, 20.388], [-2.983, -1.296, 21.926], [-2.238, 3.192, 21.797], [-6.819, 3.164, 21.664], [-1.639, 6.103, 21.733], [-5.76, -2.27, 21.744], [-4.712, 1.12, 21.605]]}}], "notes_on_the_results": {"notes": ["in cell 1 one or more of the contact's atoms have at least four O neighbours, as in their oxide, which the mixed layer's thickness can miss; the barrier is that of this reacted interface", "in cell 1 the two interfaces together hold much more O than the semiconductor's formula gives, as the search could add and remove atoms; a real contact with less O to draw on could have another barrier", "at electron barriers under 0.37 eV the Fermi level is inside r²SCAN's own conduction band, whose electrons may hold the barrier up", "in its cell the two crystals have mixed, so the interface isn't abrupt: the barrier there is that of the mixed layer found, and not of the contact's own crystal and face, and the interface energy includes the heat of that reaction, as far as this thin cell and short search let it go", "the search could add or remove atoms at the chemical potentials given, as if from a reservoir, and the interface energy includes what that gained; had the two crystals been their only source, with pure elements left over, the same cells would give −0.90 J/m², or less if those elements reacted in turn"]}, "run_times": ["structure search with the learned potential PET-MAD (162 atoms): 948 s on 16 vCPUs (AMD EPYC).", "r²SCAN relaxation in our DFT code (162 atoms): 727 s on 16 vCPUs (Intel Xeon).", "r²SCAN single point in our DFT code (162 atoms): 1,554 s on 16 vCPUs (AMD EPYC)."]}